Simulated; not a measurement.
{"reaction": "Ga(iPr-amd) → Ga + iPr-amd", "what": "Loss of iPr-amd from (N,N'-diisopropylacetamidinato)gallium as a radical, in the gas", "ligands": {"iPr-amd": "N,N'-diisopropylacetamidinato"}, "about": "Each species is calculated as one uncharged molecule in vacuum, in its lowest form found, whatever its form in a real solid, liquid or vapour. Molecules are chosen to fill series, and some have never been made.", "series": ["Loss of iPr-amd from M(iPr-amd) as a radical, in the gas", "Loss of X from GaX as a radical, in the gas"], "method": {"program": "The DFT code, in Gaussian basis sets, with all electrons and scalar relativity (X2C).", "structures": "Shapes, conformers and spins were searched with the learned potential OrbMol-v2. The lowest few of each spin were then relaxed in PBE0-D3(BJ), which also gave the harmonic vibrations. That used x2c-TZVPPall on C and H, and the energies' basis on other atoms.", "energies": "Single points on those structures, each with a search for lower electronic states, in x2c-TZVPPall (quadruple zeta from K on) with added diffuse functions, and with no counterpoise correction. Open shells are unrestricted, and so is a singlet where that lowers it. Each species has the spin that is lowest in ωB97M-V, which is the main method. ωB97M(2) is a double hybrid.", "CCSD(T)": "On restricted Hartree–Fock orbitals, in x2c-TZVPPall, plus MP2's change on going to x2c-QZVPPall with added diffuse functions. Hf to Hg instead have cc-pwCVTZ-PP and cc-pwCVQZ-PP, with core potentials. The valence is correlated, with any shells just under it, and the rest is frozen. It isn't extrapolated to a complete basis.", "thermal_terms": "An ideal gas at 1 bar, of rigid rotors with PBE0-D3(BJ)'s unscaled harmonic vibrations. The entropy of modes under about 100 cm⁻¹ is damped by Grimme's formula. Only one conformer counts, so entropies and free energies of floppy molecules are rough. All the methods share these terms, and the spin–orbit shift.", "charges_and_bond_orders": "Intrinsic charges and spin populations come from the DFT code's own form of intrinsic atomic orbitals, and bond orders are Wiberg–Mayer indices in similar orbitals.", "spin_orbit_coupling": "Only degenerate radicals' first-order lowering is counted, from their PBE0 orbitals, or for a free atom from the DFT code's built-in PBE atom."}, "check_against_measurements": "This reaction counts as unchecked, as the check had too few cases like it. On 36 measured main-group bond enthalpies (nearly all to H, halogens or alkyls, and none of them to Ga or In), ωB97M-V is off by a mean of 10 kJ/mol (3.1%), and passes the marks that were set beforehand.", "check_of_the_search": "Of 139 random reactions that were searched again, with 2.5 times the effort and other random starts, 0 of 263 species and 2 of 32 saddles came out over 4 kJ/mol lower. The largest fall in a barrier was 41 kJ/mol (13%). The reaction enthalpies moved by a mean of 0.1 kJ/mol (0.04%). That leaves out 1 whose repeat hadn't ended.", "products_less_reactants": {"enthalpy_at_298_K_kJ_per_mol": {"ωB97M-V": 352.7, "PBE0-D3(BJ)": 347.7, "r²SCAN-D4": 345.1, "ωB97M(2)": 363.3, "CCSD(T)": 358.6}, "agreement": "The 5 values agree on its sign. They span 18 kJ/mol, or 5% of ωB97M-V's.", "its_parts_kJ_per_mol": {"ωB97M-V electronic energy": 364.1, "spin–orbit shift": -7.1, "PBE0-D3(BJ) zero-point energy": -5.3, "heating to 298 K": 1.0}, "PBE0-D3(BJ)_entropy_at_298_K_J_per_mol_K": 130, "ωB97M-V_Gibbs_energy_at_1_bar_kJ_per_mol": {"298 K": 314, "500 K": 286, "700 K": 256}, "D3(BJ)_dispersion's_part_of_PBE0's_value_kJ_per_mol": 12.0}, "the_broken_bond_in_PBE0-D3(BJ)": {"ligand": "iPr-amd", "binds": "by 2 of its 2 possible donor atoms", "distances_Å": {"Ga–N": [2.122, 2.131]}, "sum_of_those_bonds'_orders": 1.07, "ligand's_intrinsic_charge_e": -0.28, "ligand's_Bader_charge_e": -0.63, "electronic_energy_to_part_the_unrelaxed_fragments_kJ_per_mol": 388, "their_relaxation_afterwards_kJ_per_mol": {"the rest": 0, "the ligand": -31}}, "ceilings_on_the_rate": {"method": "A rough ceiling, as no path was searched: the equilibrium constant, times the rate at which the two products would rejoin if every collision of hard spheres 5 Å across did so, and at most kT/h. A barrier to rejoining, a change of spin or the need to line up makes the real rate lower, perhaps by powers of ten. It's the forward rate alone, in the high-pressure limit, so a small molecule at a reactor's pressure can be far slower, and a surface far faster. The rates aren't checked against measurements, and an error of 10 kJ/mol changes one 8-fold at 300 °C. The methods share their entropies, whose error can be tenfold too, and isn't in the spread.", "200 °C": {"log10_of_the_rate_per_s": {"ωB97M-V": -22.2, "PBE0-D3(BJ)": -21.7, "r²SCAN-D4": -21.4, "ωB97M(2)": -23.4, "CCSD(T)": -22.9}, "spread_across_methods_in_powers_of_ten": 2.0, "in_ωB97M-V": {"set_by": "the products' parting", "ΔH_kJ_per_mol": 354, "log10_of_the_prefactor_of_exp(−ΔH/RT)_per_s": 16.8}}, "300 °C": {"log10_of_the_rate_per_s": {"ωB97M-V": -15.4, "PBE0-D3(BJ)": -14.9, "r²SCAN-D4": -14.7, "ωB97M(2)": -16.3, "CCSD(T)": -15.9}, "spread_across_methods_in_powers_of_ten": 1.7, "in_ωB97M-V": {"set_by": "the products' parting", "ΔH_kJ_per_mol": 354, "log10_of_the_prefactor_of_exp(−ΔH/RT)_per_s": 16.9}}, "400 °C": {"log10_of_the_rate_per_s": {"ωB97M-V": -10.5, "PBE0-D3(BJ)": -10.1, "r²SCAN-D4": -9.9, "ωB97M(2)": -11.3, "CCSD(T)": -11.0}, "spread_across_methods_in_powers_of_ten": 1.4, "in_ωB97M-V": {"set_by": "the products' parting", "ΔH_kJ_per_mol": 355, "log10_of_the_prefactor_of_exp(−ΔH/RT)_per_s": 17.0}}}, "species": [{"species": "Ga(iPr-amd)", "name": "(N,N'-diisopropylacetamidinato)gallium", "formula": "C8H17GaN2", "spin": "singlet", "spins_tried": ["singlet", "triplet"], "starts_relaxed": {"by the learned potential": 38, "by DFT, until clearly higher": 3}, "in_PBE0-D3(BJ)": {"bonds_to_the_centre": [{"ligand": "iPr-amd", "count": 1, "binds": "by 2 of its 2 possible donor atoms", "distances_Å": {"Ga–N": [2.122, 2.131]}, "sum_of_those_bonds'_orders": 1.07, "ligand's_intrinsic_charge_e": -0.28}], "angles_degrees": {"N–Ga–N": [62]}, "centre's_charge_e": {"intrinsic": 0.28, "Bader": 0.63}, "dipole_moment_D": 2.88, "highest_filled_level_eV": -5.57, "orbital_gap_eV": 4.6, "zero_point_energy_kJ_per_mol": 638.1, "entropy_at_298_K_J_per_mol_K": 506, "strongest_harmonic_infrared_bands_[cm⁻¹,km/mol]": [[1264, 95], [1362, 142], [1459, 99], [1568, 558], [3121, 172]], "atoms_Å": "Ga 0.000 0.000 0.000; C -1.628 2.062 -2.580; C -1.850 2.576 -1.168; C -1.104 3.887 -0.945; N -1.433 1.560 -0.236; C -1.829 1.465 1.022; C -2.868 2.341 1.655; N -1.195 0.508 1.678; C -1.486 0.118 3.033; C -0.200 -0.330 3.709; C -2.533 -0.991 3.077; H -0.569 1.848 -2.742; H -1.943 2.800 -3.319; H -2.187 1.140 -2.749; H -2.927 2.771 -1.055; H -1.423 4.649 -1.660; H -1.275 4.272 0.063; H -0.030 3.729 -1.066; H -2.402 2.984 2.405; H -3.365 2.973 0.924; H -3.618 1.737 2.166; H -1.876 0.978 3.595; H -0.384 -0.638 4.740; H 0.232 -1.178 3.172; H 0.537 0.476 3.713; H -2.165 -1.871 2.543; H -2.759 -1.282 4.105; H -3.462 -0.675 2.598"}}, {"species": "Ga", "name": "gallium atom", "formula": "Ga", "spin": "doublet", "⟨S²⟩_in_ωB97M-V": 0.753, "spins_tried": ["doublet", "quartet"], "in_PBE0-D3(BJ)": {"centre's_intrinsic_spin_population": 1.0, "dipole_moment_D": 0.0, "highest_filled_level_eV": -3.76, "orbital_gap_eV": 1.87, "zero_point_energy_kJ_per_mol": 0.0, "entropy_at_298_K_J_per_mol_K": 169, "atoms_Å": "Ga 0.000 0.000 0.000"}}, {"species": "iPr-amd", "name": "the neutral radical of the N,N'-diisopropylacetamidinato ligand", "formula": "C8H17N2", "smiles": "CC([N]C(C)C)=NC(C)C", "spin": "doublet", "⟨S²⟩_in_ωB97M-V": 0.785}], "run_times": ["search over shapes, conformers and spins, with the learned potential OrbMol-v2, 2 runs (27 to 28 atoms): 97 to 172 s each on 4 vCPUs (AMD EPYC).", "PBE0-D3(BJ) relaxations and vibrations, in the DFT code (28 atoms): 397 s on 16 vCPUs (AMD EPYC).", "single points in four functionals, with PBE0's charges and bond orders, in the DFT code (28 atoms): 183 s on 16 vCPUs (AMD EPYC).", "PBE0-D3(BJ) relaxations and vibrations, in the DFT code (1 atoms): 8 s on 4 vCPUs (AMD EPYC).", "single points in four functionals, with PBE0's charges and bond orders, in the DFT code (1 atoms): 12 s on 4 vCPUs (AMD EPYC).", "PBE0-D3(BJ) relaxations and vibrations, in the DFT code (27 atoms): 157 s on 8 vCPUs (AMD EPYC).", "single points in four functionals, with PBE0's charges and bond orders, in the DFT code (27 atoms): 99 s on 8 vCPUs (AMD EPYC).", "CCSD(T) in a triple-zeta basis, and MP2 in a quadruple-zeta one, in the DFT code, 2 runs (27 to 28 atoms): 42 to 72 s each on one H200.", "CCSD(T) in a triple-zeta basis, and MP2 in a quadruple-zeta one, in the DFT code (1 atoms): 7 s on 4 vCPUs (AMD EPYC).", "PBE0-D3(BJ) single points of the two unrelaxed fragments, in the DFT code (27 atoms): 19 s on 8 vCPUs (Intel Xeon)."]}